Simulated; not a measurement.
{"formula": "Na3MnCl6", "space_group": "P2_1/c", "property": "relaxed structure and formation energy", "method": {"name": "r²SCAN+U (U = 1.7 eV on Mn)", "program": "dft", "known_error": "On oxides and halides with a U in our tests, it missed measured formation enthalpies by 0.03 eV per atom and volumes by 1% on average. Its competing phases and elements may have used any of our builds. Put on one zero, their energies agreed within 0.13 meV per atom in nine of ten, but about one magnetic run in fifty ended in another state."}, "notes": ["A learned potential took the relaxation's first steps, and DFT finished it. No distortion of lower symmetry was looked for, except any that an order of spins or orbitals brings, so the crystal may be unstable against one.", "The hull is built from a list of measured and predicted phases of these elements, in the same method. Most of those were relaxed by a learned potential and then loosely by DFT, which in a few left the potential's cell as it was.", "The energies of the metals with a U, and of O₂, F₂ and Cl₂, each have a shift that is fitted to measured formation enthalpies.", "A label such as Na1 counts that element's sites, in the structure's order.", "The formation energy is relative to bcc Na, Mn's fitted energy and Cl₂'s fitted energy.", "In our tests on five chlorides and bromides, the gap in r²SCAN with a U was up to 1.5 eV too narrow.", "r²SCAN+U can choose the wrong magnetic order, or give one to a crystal that really has none."], "caution": "Some of these results are doubtful; see the notes after them.", "values": {"formation_energy_eV_per_atom": -1.736, "energy_above_hull_meV_per_atom": 18, "band_gap_eV": 0.78, "gap_is_direct": false, "least_direct_gap_eV": 0.8, "density_g_per_cm3": 2.45, "volume_Å3_per_atom": 22.78, "magnetic_order": "ferromagnetic", "kind_of_order_is_decided_in_this_method": false, "net_moment_μB_per_formula_unit": 4.0, "dimensions_of_bonding": 3, "is_polar": false, "nearest_neighbours_Å": {"Mn–Cl": 2.32, "Na–Cl": 2.67}, "neighbours": {"Na1": "6 Cl (2 at 2.67, 2 at 2.78 and 2 at 2.90 Å) [NaCl₆ octahedron, angles 81 to 99°]", "Na2": "7 Cl at 2.79 to 3.18 Å [1 more Cl at 3.80 Å]", "Mn": "6 Cl (2 at 2.32, 2 at 2.33 and 2 at 2.60 Å) [MnCl₆ octahedron, uneven bonds]", "Cl1": "1 Mn at 2.32 Å and 4 Na at 2.78 to 3.18 Å", "Cl2": "1 Mn at 2.60 Å and 3 Na (1 at 2.67, 1 at 2.79 and 1 at 2.88 Å)", "Cl3": "1 Mn at 2.33 Å and 3 Na (1 at 2.84, 1 at 2.85 and 1 at 2.90 Å)"}, "shortest_distances_of_other_pairs_Å": {"Na–Na": 3.76, "Na–Mn": 3.92}, "lowest_mixture_of_other_formulas": [{"formula": "Na6MnCl8", "space_group": "Fm-3m", "share_of_atoms": 0.562, "formation_energy_eV_per_atom": -2.003, "structure_is_from": "the Materials Project"}, {"formula": "Na2MnCl6", "space_group": "P2_1/c", "share_of_atoms": 0.338, "formation_energy_eV_per_atom": -1.488, "structure_is_from": "Alexandria"}, {"formula": "MnCl3", "space_group": "P-1", "share_of_atoms": 0.1, "formation_energy_eV_per_atom": -1.249, "structure_is_by_analogy": true}], "energy_above_that_mixture_meV_per_atom": 18}, "structure": {"cell": {"a": 6.559, "b": 7.207, "c": 11.36, "beta": 121.95}, "sites": [["Na", "2a", 0, 0, 0], ["Na", "4e", 0.1956, 0.0878, 0.7382], ["Mn", "2d", 0.5, 0, 0.5], ["Cl", "4e", 0.1625, 0.1679, 0.4529], ["Cl", "4e", 0.2406, 0.7002, 0.4144], ["Cl", "4e", 0.4147, 0.0587, 0.2765]], "relaxed_in": "r²SCAN+U (U = 1.7 eV on Mn)", "before_relaxation": {"source": "a calculated one from the Alexandria database", "space_group": "P2_1/c", "cell": {"a": 6.65, "b": 7.273, "c": 11.568, "beta": 121.81}, "sites": [["Na", "2a", 0, 0, 0], ["Na", "4e", 0.1941, 0.0834, 0.7371], ["Mn", "2d", 0.5, 0, 0.5], ["Cl", "4e", 0.1731, 0.168, 0.456], ["Cl", "4e", 0.232, 0.7024, 0.4106], ["Cl", "4e", 0.4186, 0.0611, 0.2828]]}}, "notes_on_the_results": {"notes": ["The lowest orders that were compared lie within 1 meV per magnetic atom of each other, so in this method the crystal would order only below about 10 K, if at all, unless other pairs of spins couple more strongly.", "Through its 6 Cl, Na1 shares faces with 2 Na, edges with 2 Na, and corners with 4 Na (Na–Cl–Na 104 to 117°) and 6 Mn. Through its 7 Cl, Na2 shares a face with 1 Na, edges with 4 Na and 3 Mn, and corners with 6 Na and 1 Mn. Through its 6 Cl, Mn shares edges with 6 Na, and corners with 8 Na.", "Another structure of this formula, one built by analogy in space group C2/c, lies 6 meV per atom below the crystal. That structure has a formation energy of −1.742 eV per atom and 24.6 Å³ per atom, and is listed with 20 atoms in its primitive cell. On its own mesh of k-points, that structure's gap is 0.6 eV in r²SCAN+U (a full calculation may find another magnetic order, and a gap that differs by about 1 eV).", "The magnetic order is undecided, since the lowest states are too close to rank with confidence.", "Occupations of the d shells' natural orbitals, out of 1 for each spin, with U = 1.7 eV on Mn: Mn, majority 1.00 × 3, 0.99, 0.60 and minority 0.24, 0.15, 0.06, 0.05 × 2.", "The electrons with a U may settle in several states, and this is the lowest that a search found in this cell.", "The band gap is indirect, from Γ to a point near k = (0.15, 0, 0.2). At their nearest, the two edges' k-points lie 0.27 Å⁻¹ apart. Both edges of the gap belong to the majority spin. The least direct gap within one spin lies at Γ. Here k is in the reciprocal axes of the conventional cell."]}, "run_times": {"relaxation_and_ground_state": ["The learned potential PET-OMat, first guess at the structure, which DFT may not use (20 atoms): 10 s on 4 vCPUs (AMD EPYC).", "r²SCAN+U single point, 5 runs (20 atoms, spin-polarised): from 17 s (12 k-points, light settings) to 33 s (24 k-points, light settings) on 4 vCPUs, summing to 2.0 min.", "r²SCAN+U single point, 14 runs (spin-polarised): from 4 s (20 atoms, 36 k-points, light settings) to 36 s (20 atoms, 90 k-points) on 16 vCPUs, summing to 4.6 min.", "r²SCAN+U search for the lowest filling of the orbitals, 2 runs (20 atoms, spin-polarised, light settings): 24 s (6 k-points) and 27 s (8 k-points) on 4 vCPUs (Intel Xeon).", "r²SCAN+U relaxation, 2 runs (20 atoms, spin-polarised): 7 s (48 k-points, 2 steps) and 26 s (24 k-points, 6 steps) on 16 vCPUs.", "r²SCAN+U single point with band energies, 2 runs (20 atoms, 96 k-points, spin-polarised): 11 s (bands at 16 k-points) and 80 s (bands at 114 k-points) on 16 vCPUs.", "Together these used 2.0 vCPU-hours."]}}